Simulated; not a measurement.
{"formula": "KLiSO4", "space_group": "Pna2_1", "property": "relaxed structure and formation energy", "method": {"name": "r²SCAN", "program": "dft", "known_error": "On oxides and halides in our tests, it missed measured formation enthalpies by 0.07 eV per atom and volumes by 1% on average. Its competing phases and elements may have used any of our builds. Put on one zero, their energies agreed within 0.13 meV per atom in nine of ten, but about one magnetic run in fifty ended in another state."}, "notes": ["The hull is built from a list of measured and predicted phases of these elements, in the same method. Most of those were relaxed by a learned potential and then loosely by DFT, which in a few left the potential's cell as it was.", "A label such as O1 counts that element's sites, in the structure's order.", "The formation energy is relative to bcc K, bcc Li, orthorhombic S₈ and O₂ molecules.", "The gap in r²SCAN is typically 20 to 30% too narrow, by our tests."], "caution": "Some of these results are doubtful; see the notes after them.", "values": {"formation_energy_eV_per_atom": -2.049, "energy_above_hull_meV_per_atom": 0, "cohesive_energy_eV_per_atom": 4.44, "band_gap_eV": 6.22, "gap_is_direct": true, "least_direct_gap_eV": 6.22, "density_g_per_cm3": 2.42, "volume_Å3_per_atom": 13.95, "magnetic_order": "none", "dimensions_of_bonding": 3, "is_polar": true, "nearest_neighbours_Å": {"S–O": 1.47, "Li–O": 1.9, "K–O": 2.74}, "neighbours": {"K": "9 O at 2.74 to 3.10 Å [1 more O at 3.61 Å]", "Li": "4 O at 1.90 to 1.96 Å [LiO₄ tetrahedron, angles 102 to 114°]", "S": "4 O (1 at 1.47 and 3 at 1.48 Å)", "O1": "1 S at 1.47 Å, 1 Li at 1.90 Å and 3 K (1 at 3.01, 1 at 3.05 and 1 at 3.09 Å)", "O2, O3 and O4": "1 S at 1.48 Å, 1 Li at 1.91 to 1.96 Å and 2 K at 2.74 to 3.10 Å"}, "shortest_distances_of_other_pairs_Å": {"K–Li": 3.43}, "lowest_mixture_of_other_formulas": [{"formula": "K2SO4", "space_group": "Pnma", "share_of_atoms": 0.5, "formation_energy_eV_per_atom": -2.047, "structure_is_from": "the Materials Project"}, {"formula": "Li2SO4", "space_group": "P2_1/c", "share_of_atoms": 0.5, "formation_energy_eV_per_atom": -2.043, "structure_is_from": "the Materials Project"}], "energy_above_that_mixture_meV_per_atom": -4}, "measured": ["Measured on LiKSO4 (P63): density 2.393 g/cm³ (293 K).", "Measured on LiKSO4 (hexagonal, P63): density 2.39 g/cm³.", "Measured on KLiSO4 (P63): volume 14.12 Å³/atom (diffraction)."], "structure": {"cell": {"a": 8.421, "b": 8.914, "c": 5.204}, "sites": [["K", "4a", 0.0029, 0.2415, 0], ["Li", "4a", 0.1928, 0.5853, -0.0052], ["S", "4a", 0.2076, 0.4206, 0.4951], ["O", "4a", 0.0327, 0.4176, 0.5082], ["O", "4a", 0.2361, 0.7818, 0.8683], ["O", "4a", 0.2603, 0.5524, 0.3432], ["O", "4a", 0.2729, 0.4315, 0.7592]], "relaxed_in": "r²SCAN", "before_relaxation": {"source": "a calculated one from the Materials Project", "space_group": "Pna2_1", "cell": {"a": 8.951, "b": 9.103, "c": 5.168}, "sites": [["K", "4a", 0.0035, 0.2115, 0], ["Li", "4a", 0.158, 0.6106, 0.0228], ["S", "4a", 0.2133, 0.431, 0.5269], ["O", "4a", 0.059, 0.3718, 0.5031], ["O", "4a", 0.1787, 0.821, 0.9252], ["O", "4a", 0.2269, 0.5714, 0.3775], ["O", "4a", 0.2489, 0.4608, 0.8047]]}}, "notes_on_the_results": {"notes": ["DFT reaches this structure both by itself and after a learned potential has taken the relaxation's first steps. No distortion of lower symmetry was looked for, except any that an order of spins or orbitals brings, so the crystal may be unstable against one.", "The crystal's relaxation moved far from the starting structure.", "Through its 4 O, Li shares corners with 4 S. Through its 4 O, S shares corners with 4 Li. That count leaves out K.", "Another structure of this formula, a measured one (COD 1521953) in space group P6_3, lies 4 meV per atom below the crystal, which counts as a tie, and has nearly the same volume.", "No moments survive from a start with parallel spins.", "The band gap is direct, at Γ."]}, "run_times": {"relaxation_and_ground_state": ["r²SCAN single point, 3 runs (28 atoms): from 27 s (24 k-points, spin-polarised) to 31 s (90 k-points) on 4 vCPUs, summing to 87 s.", "r²SCAN relaxation, 2 runs (28 atoms): 19 s (24 k-points, 5 steps) and 92 s (16 k-points, 7 steps) on 4 vCPUs (AMD EPYC).", "r²SCAN single point with band energies, 2 runs (28 atoms, 24 k-points): 12 s (bands at 4 k-points) and 62 s (bands at 54 k-points) on 4 vCPUs.", "Together these used 18 vCPU-minutes."]}}